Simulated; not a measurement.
{"formula": "SrPtGe", "space_group": "P2_13", "property": "dilute substitutional solute", "of": {"solute": "B", "on_the_site_of": "Ge"}, "method": {"name": "r²SCAN supercell, relaxed in a fixed cell and corrected for its strain", "program": "dft", "known_error": "In pure non-magnetic metals, plain r²SCAN missed 22 measured heats of solution by 0.13 eV on average and up to 0.5, 32 changes of volume by 0.6 Å³ and up to 3.8, with transition metals' the worst, and 18 bindings with a vacancy by 0.07 eV and up to 0.2, and all three heats at saturation were 0.3 to 0.7 eV too high; no compound was checked."}, "notes": ["One atom of B took the place of one of Ge in a supercell of 48 atoms that repeats every 11.5 Å, and the atoms were relaxed in the fixed cell.", "The values leave out spin–orbit coupling."], "values": {"replaces": "Ge", "heat_of_solution_from_its_element_eV": -0.24, "chemical_potential_of_the_replaced_atom_for_that_heat_from_its_element_eV": -1.19, "heat_of_solution_at_saturation_eV": 0.27, "change_of_volume_Å3_per_solute_atom": -16.2}, "structure": {"cell": {"a": 6.627}, "sites": [["Sr", "4a", 0.1176, 0.1176, 0.1176], ["Pt", "4a", 0.8336, 0.8336, 0.8336], ["Ge", "4a", 0.4156, 0.4156, 0.4156]], "relaxed_in": "r²SCAN", "starting_structure": "a calculated one from the Materials Project"}, "ground_state": {"method": "r²SCAN", "program": "dft", "energy_above_hull_meV_per_atom": 0, "magnetic_order": "none"}, "notes_on_the_results": {"notes": ["Its heat of solution on Ge is −0.24 eV, counted from α-rhombohedral B (space group R-3m), so dissolving it gives off heat. That is for the growth of the host that favours the solute most, with a chemical potential, counted from the element at 0 K, of −1.19 eV for Ge, in equilibrium with solid SrPt (structure by analogy). At saturation the heat on Ge is 0.27 eV, with chemical potentials, counted from the elements at 0 K, of −0.50 eV for B and −1.19 eV for Ge, in equilibrium with solid SrB₆ from the Materials Project, solid SrPt (structure by analogy) and solid Sr₂Pt₃ from OQMD. That heat depends on how stable solid SrPt and solid Sr₂Pt₃ really are, for which only a predicted structure was used. The higher the heat at saturation, the less dissolves there. The other elements' sites weren't calculated, and may be cheaper.", "Relaxing moves the nearest atoms: 3 Pt by 0.34 Å inwards. The B ends 0.07 Å off the site, and as nearest neighbours has 3 Pt at 2.06 Å. By the cell's stress and the host's bulk modulus, each atom of B would shrink the crystal by 16.2 Å³, or 67% of a mean atom's volume. For the fixed cell's strain, 0.04 eV has been taken off its energy there. For a large misfit, larger cells changed the heats by up to 0.2 eV in our three tests, and may change them by more. This state has no moments, and no run started with one on the solute.", "No site between the atoms was calculated, and B usually prefers one in a metal. The cell was relaxed again after the B had been pushed 0.3 Å off its place, so that no symmetry could hold it. That gained no more than 0.02 eV. A lower form may still have been missed. Zero-point motion and the entropy of vibrations are left out."]}, "run_times": {"this_property": ["Choice of a supercell: 2 s on 16 vCPUs (AMD EPYC).", "r²SCAN single point, 3 runs (12 atoms, 500 k-points): 26 to 28 s each on 4 vCPUs (AMD EPYC), summing to 82 s.", "r²SCAN single point, 2 runs (48 atoms): 79 s (3×3×3 k-mesh, spin-polarised) and 91 s (5×5×5 k-mesh) on 16 vCPUs (AMD EPYC).", "r²SCAN relaxation in a fixed cell, 3 runs (48 atoms, 3×3×3 k-mesh): from 41 s (4 steps) to 88 s (5 steps) on 16 vCPUs (AMD EPYC), summing to 3.0 min.", "Together these used 1.7 vCPU-hours.", "Its runs, timed or not, include those on the perfect crystal, but not any shared ones behind its elements' energies and its competing phases."]}}